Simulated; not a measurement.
{"formula": "Rb3MgPa3S8", "space_group": "R-3m", "property": "orbital make-up of the electronic states", "method": {"name": "r²SCAN+rVV10, with Löwdin's projections of the states", "program": "our DFT code", "known_error": "In our tests on 61 crystals, our DFT code and VASP agreed within 0.05 eV on a centre and 1 point on a share nine times in ten, but another choice of orbitals often changes a share by 10 to 60% of itself, and typically moves a centre by 0.1 eV, or by 0.3 for an early metal's d and 0.7 for a metal's p."}, "notes": ["Our DFT code projects the states on free atoms' orbitals, made orthogonal by Löwdin's method, and our own script averages over energy, so counts and shares are approximate.", "A shell's centre is the mean energy of the middle 80% of its filled states, over all its element's atoms, and its marks are the means around their 10% and 90% points. Its count includes its share of the bonds, so a formally empty shell has one too.", "Energies are from the Fermi level, and states are counted down to −12 eV, or −17 for Rb 4p, Pa 6d and S 3p. A shell may have gaps between its marks, so its centre is a mean and needn't be a level. Weight in a distant band can pull a mark far out, and the centre too.", "In reality the 5f states of Pa are much changed by spin–orbit coupling and by correlation, which are left out, so their figures are only a rough guide.", "Densities of states are of both spins, and are converged to about 5%, except beside narrow peaks and in dips. Those at the Fermi level are averaged over about 0.1 eV, so beside a steep edge they take in its tail.", "The empty d shell of Rb isn't projected on, though those of Ca, Sr and Ba are. So the other atoms' figures take in part of that weight, and can read up to about a fifth higher than they would beside one of those three.", "The rest of the states lies in shells that aren't named, such as most elements' outer s, or in no orbital, as between the atoms. Most metals' empty p shells aren't projected on, so their neighbours' counts and shares take in part of that weight.", "The d shell of Pa is wide enough to take in part of the neighbours' states, so its weight in the filled states and at the Fermi level can be too high.", "These states are calculated without spin–orbit coupling, which would split Rb 4p.", "The remaining notes are on the crystal's structure and ground state.", "Few compounds of Pa have been made, so a missing competing phase is likelier than usual.", "A partly filled 5f shell has several states in r²SCAN, and a calculation can end in one that is up to 0.1 eV per atom above the lowest, with another gap and another ranking of the magnetic orders.", "r²SCAN puts the filled 5f levels of protactinium too high and the empty ones too low, which can close a gap, and then makes its magnetic order unreliable.", "r²SCAN+rVV10 can give a metal moments that are too large, or that the real one lacks, and can choose the wrong order."], "caution": "The crystal's structure or ground state is in some doubt; see the notes after the results.", "structure": {"cell": {"a": 7.986, "c": 23.318}, "sites": [["Rb", "9d", 0.5, 0, 0.5], ["Mg", "3a", 0, 0, 0], ["Pa", "9e", 0.5, 0, 0], ["S", "6c", 0, 0, 0.2676], ["S", "18h", 0.1636, 0.8364, 0.0628]], "relaxed_in": "r²SCAN+rVV10", "starting_structure": "a calculated one from the Alexandria database"}, "values": {"filled_shells": {"Rb 4p": {"electrons_per_atom": 6.0, "centre_eV": -12.51, "lower_mark_eV": -13.1, "upper_mark_eV": -12.3}, "Pa 6d": {"electrons_per_atom": 2.4, "centre_eV": null, "lower_mark_eV": null, "upper_mark_eV": -2.3}, "Pa 5f": {"electrons_per_atom": 1.8, "centre_eV": -1.32, "lower_mark_eV": -3.9, "upper_mark_eV": -0.1}, "S 3p": {"electrons_per_atom": 4.7, "centre_eV": -3.84, "lower_mark_eV": -5.1, "upper_mark_eV": -2.9}}, "states_at_the_fermi_level_per_eV_per_atom": 0.5, "mean_states_per_eV_per_atom_in_ranges_from_the_fermi_level": {"−1.5 to 0 eV": 0.18, "−0.3 to 0 eV": 0.89, "0 to 0.3 eV": 0.4, "0 to 1.5 eV": 1.24}, "shares_at_the_fermi_level_percent": {"Pa 5f": 59, "Pa 6d": 28, "S 3p": 7, "the rest": 7}, "states_at_the_fermi_level_per_eV_per_atom_of_its_element": {"Pa 6d": 0.7, "Pa 5f": 1.47, "S 3p": 0.063}}, "ground_state": {"method": "r²SCAN+rVV10", "program": "our DFT code", "energy_above_hull_meV_per_atom": 68, "magnetic_order": "ferromagnetic", "kind_of_order_is_decided_in_this_method": false}, "notes_on_the_results": {"notes": ["Part of Pa 6d lies far down, among the s bands, which pull its lower mark down to −13.7 eV, and can pull its centre too, which comes out at −5.66 eV, so neither is given as a value.", "Within 1.5 eV of the Fermi level the density of states, per eV and atom and averaged over about 0.1 eV, is highest (2.78) at +1.35 eV. Unaveraged, it is under 0.002, as in a gap or a very light band, from about −2.68 to −0.28 eV.", "The remaining notes are on the crystal's structure and ground state.", "The ground state's moments on protactinium are the spins alone, without the orbital moments that spin–orbit coupling brings. The real moments on protactinium, and their order, may be quite different, or they may vanish.", "The magnetic order is undecided, since the lowest states are too close to rank with confidence.", "Spin–orbit coupling takes the ground state's density of states at the Fermi level from 0.50 to 0.63 per eV per atom."]}, "run_times": {"this_property": ["Our DFT code, r²SCAN+rVV10 single point with density of states (15 atoms, 6×6×6 k-mesh, 10×10×10 k-mesh for the density of states, spin-polarised): 2.9 min on 16 vCPUs (Intel Xeon)."]}}